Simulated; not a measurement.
{"layers_of": "PF3", "formula": "PF3", "series": "Only the coverage changes.", "face": "MnP-type RhSi(011)", "about": "Part of a network of reactions for the thermal atomic layer deposition of RhSi on itself. The slab was cut from the crystal at rev-vdW-DF2's lattice (a = 5.570, b = 3.107, c = 6.393 Å), and is 7.0 Å thick, with its lowest 50% of atoms held and Si outermost. In rev-vdW-DF2 it had the lowest surface energy of 38 endings of 9 low-index faces that aren't polar, each in its smallest cell, at chemical potentials midway between those of the film's equilibria with its two neighbouring solids. In rev-vdW-DF2's tests of this slab with Cl, CO and an adatom, a finer k-mesh than the energies' moved an energy of adsorption by up to 0.02 eV (1.2%), and more held layers by 0.05 eV (3.8%), where the percentages are of those energies' mean size. The film is taken to be this form of the crystal, though it may grow in another, or be amorphous.", "method": "Plane-wave PAW DFT in our DFT code. rev-vdW-DF2 made the structures and vibrations, from starts that learned potentials proposed, and r²SCAN+rVV10, optB88-vdW and RPBE are single points on those structures. optB88-vdW is close kin to rev-vdW-DF2, so their agreement shows little. RPBE has no dispersion, so it binds large fragments too weakly, to the slab and to each other. A star marks what is adsorbed. Energies are electronic, with no zero-point energy unless they say so. PET-MAD ran with D3 dispersion. The slab is Rh48Si48, with its lowest 48 atoms held, in a cell of 1.58 nm² by 25 Å, with a dipole correction. Its k-mesh is 2×2 shifted for structures and 2×2 shifted for energies, which are extrapolated from a Gaussian smearing of 0.2 eV. Each energy had a search for lower electronic states. rev-vdW-DF2's also tested for a magnet, and the other methods have spin only where it found one. Each layer is the lowest that was found with every copy whole and touching the slab, and with no atom of the slab over about 1.8 Å from its site. It has to repeat with the cell, so an order that doesn't fit is missed. Copies may not come within bonding distance, of about 1.25 single bonds, except by metal, Si or B atoms, or as bare P. Nothing here tests a layer against breaking up, or against a compound of the film.", "known_errors": ["Against 9 binding energies of H, O and small molecules on Ru, Rh and Ir, derived from measurements, the mean absolute error was 0.33 eV (29% of the mean size) in rev-vdW-DF2, 0.49 (43%) in r²SCAN+rVV10, 0.33 (29%) in optB88-vdW and 0.29 (25%) in RPBE. In rev-vdW-DF2, all of them were too strong. RPBE's error is mostly that of NH₃ and two alkanes, which it binds too weakly or not at all. In rev-vdW-DF2, 7 differences between them of over 0.2 eV (0.61 on average) were 25% off, and 100% had the right sign. So rev-vdW-DF2 missed our pass mark (0.2 eV and 25%, with differences under 50% off and 85% right in sign). Trends between faces are barely tested. No measured case had a halogen, a precursor or a large ligand, or was on Mo or a compound.", "Against the 7 densest layers seen in vacuum on Ru and Rh, the mean absolute error was 0.10 of a layer (17% of the mean size) in rev-vdW-DF2, 0.14 (23%) in r²SCAN+rVV10, 0.10 (17%) in optB88-vdW and 0.08 (14%) in RPBE. Ours end where one more molecule binds by under 30 kT, partly at assumed temperatures, and Cl's and Br's were 56% and 31% too dense in rev-vdW-DF2, though slow sticking may limit the measured ones. Against 2 measured falls of binding with coverage on Ru, the mean absolute error was 0.18 eV (41% of the mean size) in rev-vdW-DF2, 0.15 (34%) in r²SCAN+rVV10, 0.18 (40%) in optB88-vdW and 0.07 (16%) in RPBE. So rev-vdW-DF2 met our pass mark (20% in the layers, and 0.2 eV and 50% in the falls). No measured case was of a large ligand, or on Mo or a compound.", "For 42 random fragments and faces, a search twice as long from another seed differed by 0.010 eV a copy on average over 216 counts (4% of their mean change with coverage), and 0.24 at worst, where no atom of the slab had moved by over 0.8 Å. Where one had, it was 0.037 eV a copy on average over 69 counts (11% of their mean change with coverage), and 0.23 at worst.", "In 54 random cases with no spin in the narrower cells, VASP's r²SCAN+rVV10 gave the changes in a copy's mean energy with coverage within 0.011 eV of this program's on average (2.4% of their mean size), and 0.05 eV at worst."], "search": "At each count the learned potential PET-MAD began 80 to 96 relaxations, of ordered and random arrangements and of changes to the lowest. Another learned potential also ranked the lowest, with short anneals. DFT relaxed up to 4 of each count, and a lower one may exist.", "reaction": "PF3(g) → PF3*", "how_to_read": "A further copy's energy is the mean for those added since the row before. Structures have z from the clean slab's highest atom. Only the last listed copy vibrates, with everything else still, and it needn't be a typical one.", "clean_face_in_rev-vdW-DF2": {"sides_Å": [[13.22, 0.0], [-5.57, 11.98]], "repeats_of_its_smallest_cell": 4, "work_function_eV": 4.84, "highest_atoms_Å": "Si 11.71 0.80 -1.38; Si 7.02 3.80 -1.38; Si -2.37 9.79 -1.38; Si 2.32 6.80 -1.38; Si 4.75 9.46 -1.38; Si 5.62 0.48 -1.38; Si 9.45 6.47 -1.38; Si 0.93 3.47 -1.38; Rh 2.45 9.17 -0.78; Rh 3.32 0.18 -0.78; Rh 7.15 6.17 -0.78; Rh -1.38 3.18 -0.78; Rh 7.72 1.59 -0.78; Rh 3.02 4.59 -0.78; Rh 6.85 10.58 -0.78; Rh -1.67 7.58 -0.78; Rh 4.15 11.64 -0.54; Rh 5.02 2.65 -0.54; Rh 8.85 8.64 -0.54; Rh 0.33 5.65 -0.54; Rh 4.55 7.17 -0.54; Rh -0.15 10.17 -0.54; Rh 9.24 4.18 -0.54; Rh 0.72 1.18 -0.54; Si 9.94 1.96 0.00; Si 5.25 4.96 0.00; Si -4.14 10.95 0.00; Si 0.55 7.96 0.00; Si 1.85 11.34 0.00; Si 2.72 2.35 0.00; Si 6.54 8.35 0.00; Si -1.97 5.35 0.00"}, "layers": [{"copies": 1, "per_nm²": 0.6, "each_further_copy_eV": {"rev-vdW-DF2": -1.17, "r²SCAN+rVV10": -1.45, "optB88-vdW": -1.17, "RPBE": -0.59, "range": "0.86 eV, 79% of their mean size (0.28 eV without RPBE)", "signs": "agree"}, "in_rev-vdW-DF2": {"copies_by_their_bonds": {"P to 1 Rh": 1}, "bonds_to_the_slab_Å": {"P–Rh": "2.22"}, "mean_bader_charge_e": -0.03, "work_function_eV": 4.99, "largest_move_of_a_slab_atom_Å": 0.29, "the_last_copy's_wavenumbers_cm-1": "40 43 54 176 181 186 336 350 478 789 794 808", "structure_Å": "F -1.42 1.00 2.39; P 0.02 1.42 1.86; F 0.07 2.87 2.51; F 0.86 0.68 2.98"}}, {"copies": 2, "per_nm²": 1.3, "each_further_copy_eV": {"rev-vdW-DF2": -1.19, "r²SCAN+rVV10": -1.47, "optB88-vdW": -1.19, "RPBE": -0.59, "range": "0.88 eV, 79% of their mean size (0.28 eV without RPBE)", "signs": "agree"}, "mean_of_all_copies_eV": {"rev-vdW-DF2": -1.18, "r²SCAN+rVV10": -1.46, "optB88-vdW": -1.18, "RPBE": -0.59}, "in_rev-vdW-DF2": {"copies_by_their_bonds": {"P to 1 Rh": 2}, "bonds_to_the_slab_Å": {"P–Rh": "2.23"}, "to_the_nearest_other_copy_Å": "3.60", "mean_bader_charge_e": -0.03, "work_function_eV": 5.11, "largest_move_of_a_slab_atom_Å": 0.3, "the_last_copy's_wavenumbers_cm-1": "41 43 54 175 180 186 336 350 478 789 796 810", "structure_Å": "F -1.41 0.95 2.40; P 0.03 1.39 1.87; F 0.07 2.82 2.54; F 0.87 0.64 2.99; F -0.03 9.68 2.98; P -0.87 10.42 1.85; F -2.31 10.00 2.38; F -0.82 11.86 2.50"}}, {"copies": 3, "per_nm²": 1.9, "each_further_copy_eV": {"rev-vdW-DF2": -1.19, "r²SCAN+rVV10": -1.48, "optB88-vdW": -1.19, "RPBE": -0.58, "range": "0.90 eV, 81% of their mean size (0.29 eV without RPBE)", "signs": "agree"}, "mean_of_all_copies_eV": {"rev-vdW-DF2": -1.19, "r²SCAN+rVV10": -1.47, "optB88-vdW": -1.19, "RPBE": -0.59}, "in_rev-vdW-DF2": {"copies_by_their_bonds": {"P to 1 Rh": 3}, "bonds_to_the_slab_Å": {"P–Rh": "2.23"}, "to_the_nearest_other_copy_Å": "3.62 to 3.63", "mean_bader_charge_e": -0.02, "work_function_eV": 5.21, "largest_move_of_a_slab_atom_Å": 0.3, "the_last_copy's_wavenumbers_cm-1": "40 41 52 176 180 185 337 349 477 793 800 813", "structure_Å": "F -1.42 0.98 2.39; P 0.01 1.40 1.87; F 0.06 2.84 2.53; F 0.86 0.65 2.99; F -0.04 9.66 2.99; P -0.87 10.40 1.86; F -2.31 9.98 2.38; F -0.82 11.85 2.50; F 7.11 3.93 2.39; P 8.54 4.37 1.87; F 8.58 5.80 2.55; F 9.38 3.61 2.98"}}, {"copies": 4, "per_nm²": 2.5, "each_further_copy_eV": {"rev-vdW-DF2": -1.22, "r²SCAN+rVV10": -1.51, "optB88-vdW": -1.23, "RPBE": -0.6, "range": "0.91 eV, 80% of their mean size (0.29 eV without RPBE)", "signs": "agree"}, "mean_of_all_copies_eV": {"rev-vdW-DF2": -1.19, "r²SCAN+rVV10": -1.48, "optB88-vdW": -1.2, "RPBE": -0.59}, "in_rev-vdW-DF2": {"copies_by_their_bonds": {"P to 1 Rh": 4}, "bonds_to_the_slab_Å": {"P–Rh": "2.23"}, "to_the_nearest_other_copy_Å": "3.66", "mean_bader_charge_e": -0.02, "work_function_eV": 5.3, "largest_move_of_a_slab_atom_Å": 0.3, "the_last_copy's_wavenumbers_cm-1": "40 42 52 175 180 186 337 349 478 792 801 814", "structure_Å": "F -1.42 0.96 2.39; P 0.01 1.39 1.87; F 0.06 2.83 2.53; F 0.86 0.64 2.98; F -0.02 9.63 2.98; P -0.86 10.38 1.87; F -2.29 9.94 2.39; F -0.82 11.81 2.53; F 7.10 3.94 2.39; P 8.53 4.38 1.87; F 8.57 5.82 2.53; F 9.38 3.64 2.98; F 2.40 6.95 2.39; P 3.84 7.38 1.87; F 3.88 8.82 2.53; F 4.68 6.63 2.98"}}, {"copies": 5, "per_nm²": 3.2, "each_further_copy_eV": {"rev-vdW-DF2": -0.86, "r²SCAN+rVV10": -1.21, "optB88-vdW": -0.9, "RPBE": -0.08, "range": "1.13 eV, 148% of their mean size (0.35 eV without RPBE)", "signs": "agree"}, "mean_of_all_copies_eV": {"rev-vdW-DF2": -1.13, "r²SCAN+rVV10": -1.42, "optB88-vdW": -1.14, "RPBE": -0.49}, "in_rev-vdW-DF2": {"copies_by_their_bonds": {"P to 1 Rh": 5}, "bonds_to_the_slab_Å": {"P–Rh": "2.22 to 2.25"}, "to_the_nearest_other_copy_Å": "2.73 to 3.41", "mean_bader_charge_e": -0.01, "work_function_eV": 5.32, "largest_move_of_a_slab_atom_Å": 0.33, "the_last_copy's_wavenumbers_cm-1": "39 41 54 177 181 187 337 350 479 793 806 816", "structure_Å": "F 2.37 6.98 2.37; P 3.81 7.41 1.87; F 3.84 8.85 2.52; F 4.64 6.66 2.99; F 6.59 1.72 2.62; P 5.23 2.13 1.93; F 4.82 3.30 2.92; F 4.32 1.02 2.59; F -0.82 8.49 2.61; P -0.83 9.93 1.93; F -2.25 10.36 2.48; F 0.07 10.64 3.02; F 9.38 3.74 3.00; P 8.66 4.59 1.87; F 7.20 4.55 2.48; F 9.06 6.02 2.42; F -1.46 0.95 2.39; P -0.02 1.38 1.88; F 0.01 2.82 2.54; F 0.81 0.64 3.00"}}, {"copies": 6, "per_nm²": 3.8, "each_further_copy_eV": {"rev-vdW-DF2": -0.86, "r²SCAN+rVV10": -1.22, "optB88-vdW": -0.92, "RPBE": -0.02, "range": "1.20 eV, 159% of their mean size (0.36 eV without RPBE)", "signs": "too near zero to tell"}, "mean_of_all_copies_eV": {"rev-vdW-DF2": -1.08, "r²SCAN+rVV10": -1.39, "optB88-vdW": -1.1, "RPBE": -0.41}, "in_rev-vdW-DF2": {"copies_by_their_bonds": {"P to 1 Rh": 6}, "bonds_to_the_slab_Å": {"P–Rh": "2.22 to 2.24"}, "to_the_nearest_other_copy_Å": "2.70 to 2.73", "mean_bader_charge_e": 0.0, "work_function_eV": 5.35, "largest_move_of_a_slab_atom_Å": 0.37, "the_last_copy's_wavenumbers_cm-1": "36 56 76 173 182 188 340 350 481 791 804 808", "structure_Å": "F 2.37 7.54 2.42; P 3.76 6.97 1.91; F 4.68 7.56 3.05; F 3.58 5.53 2.55; F 6.68 1.60 2.54; P 5.30 2.05 1.91; F 4.92 3.14 2.98; F 4.41 0.89 2.54; F -0.92 8.41 2.57; P -0.86 9.87 1.95; F -2.27 10.35 2.50; F 0.06 10.50 3.06; F 9.35 3.78 3.00; P 8.64 4.62 1.86; F 7.17 4.55 2.46; F 9.01 6.05 2.41; F 3.48 10.02 2.63; P 4.36 11.15 1.95; F 3.95 12.31 2.94; F 5.74 10.76 2.63; F -1.34 1.61 2.49; P 0.12 1.62 1.88; F 0.54 3.04 2.43; F 0.81 0.76 3.02"}}, {"copies": 7, "per_nm²": 4.4, "each_further_copy_eV": {"rev-vdW-DF2": -0.88, "r²SCAN+rVV10": -1.29, "optB88-vdW": -0.92, "RPBE": -0.01, "range": "1.28 eV, 165% of their mean size (0.41 eV without RPBE)", "signs": "too near zero to tell"}, "mean_of_all_copies_eV": {"rev-vdW-DF2": -1.05, "r²SCAN+rVV10": -1.38, "optB88-vdW": -1.08, "RPBE": -0.35}, "in_rev-vdW-DF2": {"copies_by_their_bonds": {"P to 1 Rh": 7}, "bonds_to_the_slab_Å": {"P–Rh": "2.22 to 2.24"}, "to_the_nearest_other_copy_Å": "2.72 to 2.79", "mean_bader_charge_e": 0.01, "work_function_eV": 5.37, "largest_move_of_a_slab_atom_Å": 0.38, "the_last_copy's_wavenumbers_cm-1": "43 62 82 172 182 189 341 350 479 784 807 814", "structure_Å": "F 2.36 7.51 2.45; P 3.70 6.86 1.92; F 4.65 7.28 3.10; F 3.39 5.39 2.44; F 10.05 4.32 2.90; P 8.79 4.10 1.96; F 8.29 2.76 2.65; F 7.80 5.09 2.69; F 6.06 1.04 2.59; P 5.16 2.17 1.93; F 5.62 3.37 2.85; F 3.82 1.86 2.73; F -1.56 11.04 2.74; P -0.59 10.05 1.99; F 0.68 10.26 2.91; F -1.08 8.71 2.67; F 9.85 7.08 2.63; P 8.95 8.19 1.96; F 9.41 9.41 2.86; F 7.61 7.89 2.76; F 3.79 9.82 2.58; P 4.49 11.08 1.92; F 3.98 12.14 2.98; F 5.93 10.84 2.54; F -1.39 1.69 2.45; P 0.08 1.66 1.87; F 0.52 3.08 2.40; F 0.73 0.80 3.03"}}, {"copies": 8, "per_nm²": 5.1, "each_further_copy_eV": {"rev-vdW-DF2": -0.74, "r²SCAN+rVV10": -1.24, "optB88-vdW": -0.78, "RPBE": 0.34, "range": "1.58 eV, 204% of their mean size (0.50 eV without RPBE)", "signs": "differ, but only by RPBE's"}, "mean_of_all_copies_eV": {"rev-vdW-DF2": -1.01, "r²SCAN+rVV10": -1.36, "optB88-vdW": -1.04, "RPBE": -0.27}, "in_rev-vdW-DF2": {"copies_by_their_bonds": {"P to 1 Rh": 8}, "bonds_to_the_slab_Å": {"P–Rh": "2.22 to 2.23"}, "to_the_nearest_other_copy_Å": "2.68", "mean_bader_charge_e": 0.02, "work_function_eV": 5.37, "largest_move_of_a_slab_atom_Å": 0.34, "the_last_copy's_wavenumbers_cm-1": "75 90 115 176 180 189 350 364 481 803 819 827", "structure_Å": "F 6.03 0.94 2.55; P 5.14 2.10 1.95; F 5.58 3.25 2.94; F 3.79 1.74 2.71; F 0.12 6.27 2.96; P 0.44 5.10 1.96; F 1.76 4.57 2.65; F -0.57 4.05 2.58; F 3.26 10.05 2.58; P 4.27 11.09 1.96; F 3.94 12.26 2.96; F 5.58 10.56 2.65; F -1.25 1.37 2.55; P 0.18 1.05 1.95; F 1.03 1.93 2.94; F 0.42 -0.32 2.71; F 2.57 7.36 2.55; P 4.00 7.04 1.95; F 4.85 7.92 2.94; F 4.24 5.67 2.71; F 9.89 4.25 2.96; P 8.70 4.05 1.96; F 8.17 2.69 2.58; F 7.66 5.02 2.65; F 7.61 7.73 2.71; P 8.96 8.09 1.95; F 9.40 9.24 2.94; F 9.85 6.93 2.55; F -1.73 11.01 2.65; P -0.70 10.04 1.96; F 0.50 10.24 2.96; F -1.22 8.69 2.58"}}], "denser_layers": "With 9 copies DFT's relaxations left no such layer: a copy rose out of contact with the slab (7 starts). So the last row is where the search ended, and a real layer may saturate before or after it.", "whether_the_methods_agree_on_further_copies": {"margin_eV": 0.05, "on_each_member's_sign": {"agree": 5, "disagree": 1, "too_close_to_tell": 2}, "on_each_pair's_order": {"agree": 17, "disagree": 1, "too_close_to_tell": 10}}, "at_equilibrium": {"about": "Which of these counts, or none, has the lowest free energy under 10 Pa of PF3 as an ideal gas. Every copy is given the last one's harmonic vibrations, or the nearest row's where that copy isn't bound as most are, with modes under 50 cm⁻¹ raised to that. The entropy of their arrangement is left out, so it's rough, and it says nothing of how fast the layer forms, or of whether it reacts instead.", "°C": [200, 300, 400], "copies": {"rev-vdW-DF2": [0, 0, 0], "r²SCAN+rVV10": [4, 0, 0], "optB88-vdW": [0, 0, 0], "RPBE": [0, 0, 0]}, "the_next_lowest_in_rev-vdW-DF2": ["1, at +0.09 eV a cell", "1, at +0.34 eV a cell", "1, at +0.58 eV a cell"]}, "run_times": ["a search for a fragment's layers with the learned potential PET-MAD (144 atoms): 4,945 s on 16 vCPUs (AMD EPYC).", "anneals by molecular dynamics, and relaxations with a learned potential, and not DFT, 10 runs (100 to 136 atoms): 58 to 100 s each on one shared H100.", "relaxations with a learned potential, and not DFT, 10 runs (100 to 136 atoms): 1 to 3 s each on one shared H100.", "rev-vdW-DF2 relaxation of a slab in our DFT code, 45 runs (96 to 136 atoms): 34 to 1,208 s each on 16 vCPUs (AMD EPYC, Intel Xeon).", "rev-vdW-DF2 single point on a slab in our DFT code, with a search for lower electronic states, 10 runs (96 to 128 atoms): 30 to 434 s each on 16 vCPUs (AMD EPYC).", "r²SCAN+rVV10 single point on a slab in our DFT code, with a search for lower electronic states, 9 runs (96 to 128 atoms): 138 to 250 s each on 16 vCPUs (AMD EPYC).", "optB88-vdW single point on a slab in our DFT code, with a search for lower electronic states, 9 runs (96 to 128 atoms): 26 to 63 s each on 16 vCPUs (AMD EPYC).", "RPBE single point on a slab in our DFT code, with a search for lower electronic states, 9 runs (96 to 128 atoms): 19 to 56 s each on 16 vCPUs (AMD EPYC).", "rev-vdW-DF2 force constants of an adsorbate by finite differences in our DFT code, 8 runs (100 to 128 atoms): 544 to 796 s each on 16 vCPUs (AMD EPYC)."]}